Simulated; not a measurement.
{"formula": "CuZnGaSe3", "space_group": "Cm", "property": "infrared spectrum", "method": {"name": "r²SCAN, from the harmonic vibrations at Γ and the Born charges", "program": "dft", "known_error": "In our tests of r²SCAN on 200 measured infrared and Raman lines of 41 crystals, half of the frequencies were within 1.6% and nine in ten within 7%, soft ones worst, but no intensity was compared with a measurement."}, "notes": ["By symmetry, the optical modes are 10A′ + 5A″, seen in both Raman and infrared spectra.", "Only a few kinds of bond are examined in naming a mode's motion, so it may also stretch others.", "The lines are at their harmonic, transverse frequencies. Stability away from Γ wasn't calculated. Intensities are areas, averaged over directions and for a mole of the formula as it's written. A relative one has the largest as 100. Brackets give the direction of the field that is absorbed. Only the main shares of the kinetic energy are given.", "The remaining notes are on the crystal's structure and ground state.", "r²SCAN puts Cu's and Ag's filled d levels too high, so such a compound's gap is typically 0.6 to 1.1 eV too narrow, and can close."], "structure": {"cell": {"a": 13.153, "b": 3.971, "c": 5.63, "beta": 115.33}, "sites": [["Cu", "2a", 0, 0, 0], ["Zn", "2a", 0.3358, 0, 0.3422], ["Ga", "2a", 0.6635, 0, 0.6838], ["Se", "2a", 0.1636, 0, 0.4212], ["Se", "2a", 0.4996, 0, 0.763], ["Se", "2a", 0.8347, 0, 0.0857]], "relaxed_in": "r²SCAN", "starting_structure": "a calculated one from the Materials Project"}, "values": {"infrared_active_lines": 15, "strongest_line_cm-1": 220, "its_intensity_km_per_mol": 191, "total_intensity_km_per_mol": 953, "highest_polar_longitudinal_frequency_cm-1": 278, "lines": [{"frequency_cm-1": 60, "symmetry": "A″ (∥ b)", "relative_intensity": 0, "raman_active": true, "kinetic_energy": "Se 43%, Cu 37%, Zn 19%"}, {"frequency_cm-1": 76, "symmetry": "A″ (∥ b)", "relative_intensity": 0, "raman_active": true, "kinetic_energy": "Se 40%, Ga 36%, Zn 21%"}, {"frequency_cm-1": 92, "symmetry": "A′ (⊥ b)", "relative_intensity": 0, "raman_active": true, "kinetic_energy": "Cu 44%, Se 28%, Zn 15%"}, {"frequency_cm-1": 96, "symmetry": "A′ (⊥ b)", "relative_intensity": 0, "raman_active": true, "kinetic_energy": "Zn 28%, Se 28%, Cu 27%"}, {"frequency_cm-1": 151, "symmetry": "A′ (⊥ b)", "relative_intensity": 9, "raman_active": true, "kinetic_energy": "Cu 42%, Se 27%, Zn 21%", "motion": "stretches Cu–Se"}, {"frequency_cm-1": 154, "symmetry": "A′ (⊥ b)", "relative_intensity": 4, "raman_active": true, "kinetic_energy": "Se 34%, Cu 32%, Zn 23%", "motion": "stretches Cu–Se"}, {"frequency_cm-1": 177, "symmetry": "A′ (⊥ b)", "relative_intensity": 7, "raman_active": true, "kinetic_energy": "Se 78%, Cu 19%", "motion": "stretches Cu–Se"}, {"frequency_cm-1": 192, "symmetry": "A′ (⊥ b)", "relative_intensity": 1, "raman_active": true, "kinetic_energy": "Se 96%"}, {"frequency_cm-1": 198, "symmetry": "A″ (∥ b)", "relative_intensity": 79, "raman_active": true, "kinetic_energy": "Se 49%, Cu 40%", "motion": "stretches Cu–Se"}, {"frequency_cm-1": 201, "symmetry": "A′ (⊥ b)", "relative_intensity": 72, "raman_active": true, "kinetic_energy": "Se 56%, Zn 34%"}, {"frequency_cm-1": 206, "symmetry": "A″ (∥ b)", "relative_intensity": 29, "raman_active": true, "kinetic_energy": "Se 59%, Ga 34%", "motion": "stretches Ga–Se"}, {"frequency_cm-1": 208, "symmetry": "A″ (∥ b)", "relative_intensity": 73, "raman_active": true, "kinetic_energy": "Se 54%, Zn 38%"}, {"frequency_cm-1": 220, "symmetry": "A′ (⊥ b)", "relative_intensity": 100, "raman_active": true, "kinetic_energy": "Se 47%, Zn 44%"}, {"frequency_cm-1": 247, "symmetry": "A′ (⊥ b)", "relative_intensity": 47, "raman_active": true, "kinetic_energy": "Se 49%, Ga 49%", "motion": "stretches Ga–Se"}, {"frequency_cm-1": 263, "symmetry": "A′ (⊥ b)", "relative_intensity": 75, "raman_active": true, "kinetic_energy": "Ga 53%, Se 47%", "motion": "stretches Ga–Se"}]}, "ground_state": {"method": "r²SCAN", "program": "dft", "energy_above_hull_meV_per_atom": 15, "magnetic_order": "none"}, "notes_on_the_results": {"notes": ["The Born charges, as means over directions and each element's atoms, are 0.89 for Cu, 2.11 for Zn, 2.63 for Ga and −1.88 for Se. A line's dipole needn't follow from the mean Born charges, since their principal values run from −2.65 to −1.12 for Se."]}, "run_times": {"this_property": ["r²SCAN DFPT Γ-point phonons, permittivity and Born charges with their ground state (6 atoms, 320 k-points, further k-points of its own for the field's response): 1.7 min on 16 vCPUs (Intel Xeon)."]}}